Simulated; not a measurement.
{"formula": "Sr7Al3N2", "space_group": "Cmmm", "property": "magnetic moments under pressure", "method": {"name": "r²SCAN, from cells of slightly less and more volume with the shape and atoms relaxed, at 0 K", "program": "dft", "known_error": "In our tests of r²SCAN on three strongly magnetic metals, the net moment's fall with pressure was within 12% of the measured one in two of them, but three times too small in YFe₂, and in 29 crystals whose d ln m/d ln V was 1 or more, another meta-GGA found no magnetic order in half, and typically differed by a factor of two in the rest."}, "notes": ["The remaining notes are on the crystal's structure and ground state.", "r²SCAN can give a metal moments that are too large, or that the real one lacks, and can choose the wrong order."], "caution": "Some of these results are doubtful; see the notes after them.", "structure": {"cell": {"a": 5.069, "b": 25.958, "c": 5.332}, "sites": [["Sr", "2a", 0, 0, 0], ["Sr", "4i", 0, 0.1985, 0], ["Sr", "4i", 0, 0.4021, 0], ["Sr", "4j", 0, 0.1037, 0.5], ["Al", "2c", 0.5, 0, 0.5], ["Al", "4j", 0, 0.2808, 0.5], ["N", "4i", 0, 0.104, 0]], "relaxed_in": "r²SCAN", "starting_structure": "a guess, made by putting other elements into a structure that a learned potential had relaxed, and scaling its cell"}, "values": {"log_moment_slope_with_log_volume": null, "hydrostatic_bulk_modulus_GPa": null}, "ground_state": {"method": "r²SCAN", "program": "dft", "energy_above_hull_meV_per_atom": 182, "magnetic_order": "antiferromagnetic"}, "notes_on_the_results": {"notes": ["Under pressure the cell's shape doesn't follow smoothly, so the numbers that follow may be far off, and don't count as results. With 2% less and more volume (steps of 0.02 in ln V), and the shape and atoms relaxed, in the same magnetic order, the pressure changes by +0.77 and −0.70 GPa, which is a bulk modulus of 36.8 GPa. Each 1% of volume changes a by 0.25%, b by 0.47% and c by 0.28%. The integral of the spin density's size, which is 0.10 μB per atom, changes by +1.46% when squeezed and by −1.64% when stretched, so d ln m/d ln V is −0.77.", "The remaining notes are on the crystal's structure and ground state.", "In its magnetic order, a distortion shifts atoms by up to 0.01 Å, which is averaged out in the structure that is given."]}, "run_times": {"this_property": ["r²SCAN relaxation in a fixed cell, 9 runs (24 atoms, 120 k-points, spin-polarised): from 92 s (4 steps) to 3.2 min (5 steps) on 16 vCPUs, summing to 20 min."]}}